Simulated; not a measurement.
{"material": "amorphous Al₄₄Y₂₃Hf₁₉Ti₁₄ oxide", "nominal_atomic_percent": {"Al": 16.51, "Hf": 7.13, "O": 62.48, "Ti": 5.25, "Y": 8.63}, "how_its_cells_were_made": "The learned potential PET-MAD-S 1.6 cooled 6 melts of about 101 atoms (starting temperature 3200 to 4000 K) at 71 to 87 K/ps, with its pressure corrected to DFT's, to 45% of their starting temperature, and then to 300 K in a few ps. VASP, in r²SCAN+rVV10 without spin, then relaxed each glass's atoms and volume at 0 K. Springs kept the hot anions from pairing. So fast a quench leaves more disorder than a real glass has, and the composition may really crystallise or unmix.", "cell": "Number 4 of 6. One cell's values scatter about the glass's.", "atoms_in_the_cell": {"Al": 17, "Hf": 8, "O": 65, "Ti": 5, "Y": 9}, "structure": {"method": "A learned potential's quench, last relaxed in r²SCAN+rVV10 by our DFT code.", "cubic_cell_side_angstrom": 10.737, "positions_angstrom": {"Al": [[7.58, 7.39, 9.04], [1.59, 2.54, 0.98], [3.65, 3.42, 6.89], [3.23, 6.45, 3.28], [4.56, 8.88, 1.94], [7.51, 4.18, 3.45], [8.39, 6.91, 1.04], [4.99, 4.54, 4.92], [6.87, 2.47, 0.71], [9.44, 9.34, 3.08], [1.19, 6.02, 0.65], [6.07, 1.83, 6.63], [3.5, 4.43, 9.91], [1.09, 1.79, 6.38], [1.71, 0.06, 8.82], [4.59, 9.27, 9.57], [1.16, 6.77, 8.77]], "Hf": [[9.39, 6.57, 6.75], [4.32, 3.23, 2.05], [7.38, 10.03, 0.35], [4.57, 1.58, 9.72], [1.81, 5.65, 6.0], [5.46, 6.46, 0.16], [9.91, 1.07, 0.52], [9.84, 9.62, 8.47]], "O": [[10.32, 2.29, 5.58], [1.84, 5.15, 9.79], [9.16, 4.87, 5.64], [7.72, 6.08, 7.79], [0.39, 2.53, 10.34], [10.05, 2.5, 2.07], [1.15, 0.82, 1.41], [8.01, 8.74, 7.88], [8.68, 0.17, 9.76], [2.06, 3.35, 6.15], [3.96, 4.79, 3.53], [2.43, 2.64, 2.65], [0.4, 10.38, 9.97], [3.16, 2.83, 0.17], [5.87, 7.83, 9.23], [6.22, 2.82, 9.8], [7.45, 5.96, 10.3], [3.68, 10.0, 5.21], [5.97, 8.52, 5.91], [0.37, 8.91, 3.48], [1.03, 5.0, 4.27], [1.32, 7.54, 10.39], [8.74, 7.76, 2.66], [6.74, 6.63, 1.74], [8.98, 4.81, 2.74], [0.47, 5.35, 7.6], [8.21, 10.01, 4.12], [9.65, 3.21, 7.89], [1.87, 6.73, 2.16], [8.47, 7.76, 5.4], [8.49, 3.08, 0.2], [9.38, 10.38, 6.65], [4.8, 1.78, 3.52], [0.31, 7.13, 5.64], [6.18, 9.6, 2.14], [9.63, 10.02, 1.49], [5.81, 10.49, 9.98], [5.21, 1.67, 0.97], [4.62, 7.48, 2.97], [4.65, 5.6, 9.17], [3.75, 3.2, 8.58], [2.75, 7.1, 4.86], [10.25, 7.58, 8.38], [1.4, 1.6, 8.05], [10.11, 6.25, 1.09], [6.53, 0.33, 5.78], [0.93, 4.3, 1.37], [3.23, 10.62, 9.72], [6.5, 5.29, 4.44], [6.49, 3.5, 2.16], [1.06, 9.7, 7.59], [9.92, 4.8, 9.88], [7.76, 1.02, 1.37], [7.32, 2.87, 7.17], [3.1, 9.72, 2.2], [8.26, 8.27, 10.55], [4.93, 0.96, 7.64], [4.24, 4.97, 0.81], [4.15, 9.1, 7.84], [7.8, 2.72, 4.45], [2.44, 7.0, 7.56], [4.35, 8.23, 0.32], [3.97, 5.14, 6.3], [1.49, 0.73, 5.04], [4.99, 2.98, 5.82]], "Ti": [[4.93, 10.0, 6.44], [9.77, 4.17, 1.1], [0.27, 3.8, 8.9], [8.81, 3.17, 6.05], [7.95, 9.48, 6.03]], "Y": [[6.74, 7.53, 3.75], [0.55, 3.03, 3.75], [4.66, 6.96, 7.46], [6.79, 0.91, 3.43], [10.6, 6.61, 3.41], [7.83, 4.11, 9.0], [1.24, 9.29, 1.13], [2.97, 0.64, 3.5], [1.57, 9.01, 5.54]]}}, "density": {"method": "The volume that VASP's r²SCAN+rVV10 gave after the learned potential's quench.", "known_error": "It was 4% from the measured density (root mean square) in 45 oxide glasses and dense films.", "g_per_cm3": 5.32}, "thermal_conductivity": {"method": "Calculated by the harmonic theory of Allen and Feldman, in r²SCAN+rVV10 without spin, by our plane-wave PAW DFT code. That relaxed the cell's atoms again at its volume, to 0.003 eV/Å, and found its force constants by perturbation theory, at 500 eV and Γ. They were interpolated to 4×4×4 wavevectors, with the long-ranged forces of the Born charges. A mode's diffusivity sums its couplings to the others by the heat flux, and we gave that sum's delta function a Gaussian's standard deviation of 1.2 meV, which is four spacings of the lower half of the modes. The modes have Bose–Einstein statistics, and the structure is frozen at every temperature. Anharmonicity, the long free paths of sound waves, any electrons' heat and a film's interfaces are left out.", "known_error": "It usually reads low, and it failed its check on films. For about 55 bulk oxide glasses at room temperature, it gave a median 0.8 of the measured value, and 0.65 to 1.1 for eight in ten. About a quarter of those were measured as diffusivities, which we multiplied by our own heat capacities. For 19 oxide and nitride films the median was 0.8 too, but that range was 0.5 to 1.6, and it predicted the changes between one laboratory's films no better than assuming none. In–Zn and In–Ga–Zn oxides read 0.45 to 0.75, and no oxide of Hf or Zr could be checked. Other temperatures are nearly unchecked, and the cold values can be much lower still, as Si₃N₄'s was at 100 K.", "cautions": ["Some of these results are doubtful; see the notes after them."], "at_300_k_w_per_m_k": 0.948, "along_x_y_and_z_at_300_k_w_per_m_k": [0.97, 0.855, 1.02], "by_temperature_w_per_m_k": {"100 K": 0.417, "150 K": 0.608, "200 K": 0.757, "250 K": 0.867, "300 K": 0.948, "400 K": 1.05, "500 K": 1.11, "600 K": 1.15}, "notes_on_the_results": {"cautions": ["In this cell, some interpolated modes away from Γ are imaginary, and are left out."]}}, "dielectric_response": {"method": "Perturbation theory in r²SCAN+rVV10 by our DFT code, on a shifted 2×2×2 mesh, with the ions' part from the harmonic modes at Γ. One soft mode can dominate that part in a cell.", "known_error": "These weren't themselves checked against measurements. In 356 oxide cells both constants were a median 2% above those of a method in VASP, whose static constant erred by about 25% against measured oxides. That one was 1.6 to 1.8 times too high for five of nine films with much La or Zr, and only 0.4 to 0.6 of the four highest measured constants, those of Nb₂O₅, SrTa₂O₆, LaLuO₃ and a bismuth borate.", "electronic_dielectric_constant": 3.74, "static_dielectric_constant": 18.3, "mean_born_charges_e": {"Al": 2.84, "Hf": 4.75, "O": -2.19, "Ti": 4.3, "Y": 3.84}}, "run_times": ["r²SCAN+rVV10 relaxation, perturbation theory with a field and Allen–Feldman sums in our DFT code (104 atoms): 578 s on 16 vCPUs (AMD EPYC)."]}